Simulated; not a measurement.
{"formula": "CsBe2MoF8", "space_group": "R-3", "property": "magnetic ordering temperature, exchange couplings and magnons", "method": {"name": "r²SCAN+U (U = 2.7 eV on Mo) fit to collinear orders' energies, with a classical Monte Carlo", "program": "The DFT code and UppASD 6.0.2", "known_error": "On oxides and fluorides with a U it was mostly too low, and came within a quarter of the measured ordering temperature for 7 of 9 in our first test but only 1 of 11 in a second, where it gave 0.1 to 2 times the measured one, and it was far too high for a ferromagnetic iodide."}, "notes": ["These values belong to the calculated collinear order, which may well not be the real one, and another order would have others.", "The couplings are from the energies of collinear orders, with the relaxed crystal held. 6 runs were made, in cells of up to 24 atoms. The k-meshes have 24 to 30 points.", "The Curie–Weiss temperature is much rougher than an ordering temperature, and can have the wrong sign where couplings compete.", "A coupling's neighbours are the number of such pairs that an atom of its first site has, on average.", "With the same couplings, quantum spins S would have mean-field and Curie–Weiss temperatures (S + 1)/S times as large as these classical ones.", "With a U the couplings and magnons may still be too strong. Classical spins order too low, which can hide that in the temperature.", "The remaining notes are on the crystal's structure and ground state.", "The gap in r²SCAN+U may be too narrow, but a U on Mo or W can also open a gap in a crystal that is really a metal.", "r²SCAN+U can choose the wrong magnetic order, or give one to a crystal that really has none."], "caution": "Some of these results are doubtful; see the notes after them.", "structure": {"cell": {"a": 4.957, "c": 26.008}, "sites": [["Cs", "3a", 0, 0, 0], ["Be", "6c", 0, 0, 0.2361], ["Mo", "3b", 0, 0, 0.5], ["F", "6c", 0, 0, 0.2931], ["F", "18f", 0.0255, 0.3851, 0.8805]], "relaxed_in": "r²SCAN+U (U = 2.7 eV on Mo)", "starting_structure": "a calculated one from the Alexandria database"}, "values": {"curie_temperature_K": 0.56, "mean_field_temperature_K": 0.99, "curie_weiss_temperature_K": 0.99, "model_keeps_the_order": true, "magnon_bandwidth_meV": 0.25, "spin_wave_stiffness_meV_Å2": 0.4, "exchange_stiffness_pJ_per_m": 0.0, "mean_spins_with_what_they_induce_μB": {"Mo": 3.0}, "chief_couplings": [{"pair": "Mo–Mo", "distance_Å": 4.96, "neighbours": 6, "J_meV": 0.04}, {"pair": "Mo–Mo", "distance_Å": 9.13, "neighbours": 6, "J_meV": 0.0}]}, "ground_state": {"method": "r²SCAN+U", "program": "dft", "energy_above_hull_meV_per_atom": 3, "magnetic_order": "ferromagnetic", "kind_of_order_is_decided_in_this_method": false}, "notes_on_the_results": {"notes": ["They are fitted to E = −Σ J e·e over pairs of unit vectors, so a positive J favours parallel spins. There are 2 couplings, out to 9.1 Å, which take in those of longer bonds. The fit has no separate term for one bond within that reach, at 8.59 Å, so its coupling is either missing or taken in by others. The fit misses the energies by 0.00 meV per spin, where those energies span 0.17 meV per spin.", "All of one atom's couplings add up to: Mo +0.26 meV.", "In the model this order is stable against every small turn, so no spiral, canting or other order lies lower.", "In one direction its order has next to no stiffness, since its layers or chains are hardly coupled or since couplings cancel, and a lone layer or chain of such spins never quite orders. So the Monte Carlo's figure is only an estimate: the temperature at which the order spreads across the finite sample that was simulated, or across one of its layers. Whether and where the real crystal orders would depend on its anisotropy and on quantum fluctuations, which are left out.", "The magnons are from linear spin-wave theory without anisotropy. Their stiffness is the geometric mean of three principal values that run from 0.06 to 1.0 meV Å².", "The remaining notes are on the crystal's structure and ground state.", "The magnetic order is undecided, since the lowest states are too close to rank with confidence."]}, "run_times": {"this_property": ["r²SCAN+U single point, 4 runs (24 atoms, spin-polarised): from 4 s (30 k-points) to 23 s (24 k-points) on 16 vCPUs, summing to 52 s.", "r²SCAN+U single point, 2 runs (24 atoms, 25 k-points, spin-polarised): 22 to 34 s each on 4 vCPUs (Intel Xeon).", "UppASD, classical Heisenberg Monte Carlo temperature scan with the model's ground state and spin waves (1 spin and 6 couplings per cell, supercells of some thousands of spins): 25 s on 16 vCPUs (AMD EPYC).", "Together these used 24 vCPU-minutes."]}}